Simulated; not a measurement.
{"formula": "MgZr3Cu4", "space_group": "I4/mmm", "property": "electric field gradients and quadrupole couplings", "method": {"name": "r²SCAN", "program": "dft", "known_error": "In our tests on 74 crystals, none a known magnet or with a U, 83 quadrupole couplings lay typically 10% from the measured ones, but small ones can be far off, and in four salts with nearly degenerate d orbitals Fe's Mössbauer splittings were mostly 1.6 to 3 times too large."}, "notes": ["The gradients are for atoms at rest. Vzz is the tensor's principal value of largest size. A coupling is the size of eQVzz/h, for the isotope's tabulated quadrupole moment Q (Stone, IAEA, INDC(NDS)-0833, 2021). A site's number counts its element's sites in the structure's order.", "The gradients are those of the magnetic state, whose order, uneven filling of the orbitals or slight distortion can give a site a gradient or an asymmetry that the structure's symmetry forbids. Where it makes a site's atoms differ, the largest is given. An NQR line leaves out the hyperfine field of that order, which would split it.", "The remaining notes are on the crystal's structure and ground state.", "r²SCAN can give a metal moments that are too large, or that the real one lacks, and can choose the wrong order."], "caution": "Some of these results are doubtful; see the notes after them.", "structure": {"cell": {"a": 4.51, "c": 13.133}, "sites": [["Mg", "2a", 0, 0, 0], ["Zr", "2b", 0, 0, 0.5], ["Zr", "4e", 0, 0, 0.2401], ["Cu", "8g", 0, 0.5, 0.1178]], "relaxed_in": "r²SCAN", "starting_structure": "a calculated one from the Alexandria database"}, "values": {"sites": {"Mg": {"Vzz_1e21_V_per_m2": 0.22, "asymmetry": 0.0, "isotope": "25Mg", "quadrupole_coupling_size_MHz": 1.04, "highest_NQR_line_MHz": 0.313}, "Zr1": {"Vzz_1e21_V_per_m2": -2.64, "asymmetry": 0.0, "isotope": "91Zr", "quadrupole_coupling_size_MHz": 11.2, "highest_NQR_line_MHz": 3.36}, "Zr2": {"Vzz_1e21_V_per_m2": -0.05, "asymmetry": 0.0, "isotope": "91Zr", "quadrupole_coupling_size_MHz": 0.229, "highest_NQR_line_MHz": 0.069}, "Cu": {"Vzz_1e21_V_per_m2": 1.13, "asymmetry": 0.15, "Vzz_axis": "at right angles to c", "isotope": "63Cu", "quadrupole_coupling_size_MHz": 6.01, "highest_NQR_line_MHz": 3.01}}}, "ground_state": {"method": "r²SCAN", "program": "dft", "energy_above_hull_meV_per_atom": 45, "magnetic_order": "ferromagnetic"}, "notes_on_the_results": {"notes": ["Among the atoms of Cu, Vzz lies along 2 different directions.", "By Löwdin's projections, Cu's d orbitals hold 9.68 electrons, and dxy + dx²−y² − (dxz + dyz)/2 − dz² is −0.02, with z along the axis of Vzz. These counts move charge from anions to cations, so they compare only between sites with like neighbours, and to about 0.03 electron. A positive imbalance makes Vzz more positive, but uneven p orbitals, which aren't counted, often outweigh it.", "At Mg, Zr1 and Zr2, a coarser mesh of k-points may change the gradient by up to a quarter, or by 0.04 × 10²¹ V/m² where it is small."]}, "run_times": {"this_property": ["r²SCAN single point with electric field gradients, 2 runs (8 atoms, spin-polarised): 31 s (1,600 k-points) and 67 s (3,087 k-points) on 16 vCPUs (AMD EPYC).", "r²SCAN single point (8 atoms, 784 k-points, spin-polarised): 71 s on 4 vCPUs (AMD EPYC).", "Together these used 31 vCPU-minutes."]}}